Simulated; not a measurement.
{"formula": "Na3Co2SbO6", "space_group": "C2/m", "property": "Mössbauer parameters", "of": {"nucleus": "121Sb"}, "method": {"name": "r²SCAN", "program": "dft", "known_error": "In our tests its isomer shifts missed 16 measured ones by 0.5 mm/s on average, and its quadrupole couplings missed 83 measured ones of various elements, three of them Sb's, by 10% in the median."}, "notes": ["The parameters are for atoms at rest. Velocities are for the γ ray of 37.13 keV. They are calculated without the U, on the structure and in the magnetic order that r²SCAN+U gave. The coupling is eQVzz, for the ground level's tabulated quadrupole moment Q of −543 mb (Stone, IAEA, INDC(NDS)-0833, 2021).", "The hyperfine field rests on the calculated magnetic order, leaves out its orbital and dipolar parts, and isn't given as a value. At Sb in Pd₂MnSb it was 15% too large (Phys. Rev. C 13, OSTI 7362589).", "The isomer shift is against InSb, from the density at the nucleus by a straight line that is fitted to the measured shifts of 16 sites. In our tests that line put InSb itself at +0.47 mm/s, and not at zero. How well it ranks similar crystals hasn't been tested.", "Spin–orbit coupling is left out, which can move the gradients at and beside Sb. In our tests it moved some heavy elements' by next to nothing, and Bi's in Bi₂Se₃ by over half.", "The gradients are those of the magnetic state, whose order, uneven filling of the orbitals or slight distortion can give a site a gradient or an asymmetry that the structure's symmetry forbids.", "The remaining notes are on the crystal's structure and ground state.", "In our tests on oxides, the gap in r²SCAN with a U missed measured ones by 0.5 eV on average, and was about as often too wide as too narrow.", "r²SCAN+U can choose the wrong magnetic order, or give one to a crystal that really has none."], "caution": "The crystal's structure or ground state is in some doubt; see the notes after the results.", "structure": {"cell": {"a": 5.376, "b": 9.295, "c": 5.617, "beta": 108.65}, "sites": [["Na", "2a", 0, 0, 0], ["Na", "4g", 0, 0.3261, 0], ["Co", "4h", 0, 0.1662, 0.5], ["Sb", "2d", 0, 0.5, 0.5], ["O", "4i", 0.2546, 0, 0.7052], ["O", "8j", 0.2259, 0.3426, 0.7061]], "relaxed_in": "r²SCAN+U (U = 2.3 eV on Co)", "starting_structure": "a calculated one from the Materials Project"}, "values": {"sites": {"Sb": {"isomer_shift_mm_per_s": 7.11, "quadrupole_coupling_mm_per_s": -1.15, "Vzz_1e21_V_per_m2": 2.63, "asymmetry": 0.37, "Vzz_axis": "at 54° to its shortest bond (to O)", "contact_hyperfine_field_T": null}}}, "ground_state": {"method": "r²SCAN+U", "program": "dft", "energy_above_hull_meV_per_atom": 0, "magnetic_order": "ferromagnetic", "kind_of_order_is_decided_in_this_method": false}, "notes_on_the_results": {"notes": ["At Sb the calculation gives a contact hyperfine field of −11.1 T, counted as positive along the crystal's net spin moment.", "By Löwdin's projections, Sb's valence shell holds 1.04 s and 1.86 p electrons, of which the p orbital along the axis of Vzz holds 0.62 electrons, and the two across it 0.62 each on average. These counts move charge from anions to cations, so they compare only between sites with like neighbours, and to about 0.03 electron. In our tests an imbalance of under 0.2 electron followed the gradient poorly. In a few test crystals an s electron was worth about −19 mm/s of shift, and a p electron +1.", "The remaining notes are on the crystal's structure and ground state.", "The magnetic order is undecided, since the lowest states are too close to rank with confidence.", "The gap depends on the order: in r²SCAN+U and on the same k-points, another state, with opposed spins and no net moment, has a gap that is 0.05 eV wider.", "The electrons with a U may settle in several states, and this is the lowest that a search found in this cell."]}, "run_times": {"this_property": ["r²SCAN single point (12 atoms, 84 k-points, spin-polarised): 25 s on 4 vCPUs (AMD EPYC).", "r²SCAN single point, 2 runs (12 atoms, 288 k-points, spin-polarised): 21 to 22 s each on 16 vCPUs (AMD EPYC).", "r²SCAN single point with electric field gradients (12 atoms, 288 k-points, spin-polarised): 18 s on 16 vCPUs (AMD EPYC).", "Together these used 18 vCPU-minutes."]}}